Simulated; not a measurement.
{"material": "amorphous SiO₂/largely crystalline HfO₂ with an oxide layer of 75% Na and 25% Ti", "family": "dipole layers between amorphous silica and largely crystalline hafnia", "design": {"dopant": "Ti", "codopant": "Na", "share": 75}, "added_cations_1e14_per_cm2": {"Na": 5.44, "Ti": 1.81}, "method": "Learned potentials made this structure. NEP89 quenched the two films, and PET-MAD relaxed them, and then, with every mass set to 25 u, melted the middle of the stack at 5000 K, held it at 3200 K for 4.5 ps, cooled it to 1400 K in 9 ps and then to 100 K, and relaxed it. r²SCAN at 500 eV (PAW, Γ point, dipole correction) then relaxed it for up to 12 steps, towards 0.12 eV/Å. Atoms tagged 0 stayed where the potentials put them, and those tagged 2 moved as one body. The undoped stacks' and crystalline oxides' values were calculated beforehand in the DFT code, with the same PAW files. A threshold shift is the vacuum step of a blank, which is the same stack with a layer of HfO₂, less this stack's.", "check_against_measurements": "This method missed its check: for six elements, differences between mean shifts were 0.32 V off, where 0.25 was allowed and predicting no change gives 0.44. That supports a large change's direction, and not its size. The other quantities are unchecked. No measured shift was compared for Na. Measured with Ti alone, in other stacks: about +0.25 V for 1 nm of its oxide (Maeng et al., Applied Physics Letters 96, 082905, 2010).", "limits": "There is no silicon channel, gate metal or fixed charge, and the layer was put at the interface by hand. The potentials have no explicit long-range electrostatics. PET-MAD's energies favour large dipoles more than r²SCAN's do, so it probably exaggerates differences between layers. The slab's free faces can set its gap. The melt's height is fixed by an assumed volume for each oxide, which the added thickness mostly repeats.", "note": "This is one small glass. Its step scatters from glass to glass by 0.6 to 1.2 V, depending on the layer, so only the mean of many is a prediction. A state's shares are as the DFT code divides it among the atoms, and another division would give other shares.", "zero_of_the_shifts": "The blank only adds HfO₂ to HfO₂, which should shift nothing, yet its vacuum step lies 0.26 ± 0.05 V from that of the stack with no layer, for an unknown cause. So the zero of these shifts is unsure by about that much, and those from the blank were mostly more negative than the measured ones.", "threshold_shift_of_all_cells_V": {"mean": -1.309, "standard_error": 0.075, "cells": 128, "mean_from_the_stack_with_no_layer": -1.045}, "r2SCAN": {"vacuum_step_hafnia_less_silica_eV": -1.332, "slab_gap_eV": 2.893, "highest_filled_state_shares": {"O": 0.93, "Si": 0.05, "Hf": 0.0, "Na": 0.02, "Ti": 0.0}, "lowest_empty_state_shares": {"O": 0.2, "Si": 0.0, "Hf": 0.05, "Na": 0.0, "Ti": 0.75}, "threshold_shift_V": 0.241, "largest_force_left_eV_per_angstrom": 0.085, "dopants": {"Na": {"effective_coordination_number": 3.72, "oxygen_bond_angstrom": 2.367, "share_of_its_oxygens_on_Si": 0.65, "share_of_its_oxygens_on_Hf": 0.55}, "Ti": {"effective_coordination_number": 4.99, "oxygen_bond_angstrom": 1.927, "share_of_its_oxygens_on_Si": 0.0, "share_of_its_oxygens_on_Hf": 1.0}}, "Si_O_Si_bridges": 43, "oxygens_on_one_Si": 10, "O_O_bonds": 0}, "structure_from_the_learned_potentials": {"cell_angstrom": [10.5, 10.5, 29.0], "elements": "O O O Si O O Si Si O O O O O O Si O O Si Si O O O Si O O Si Si Si Si O O O Si Si O O O O O O O O O Si O Si O O O O O O Si Si Si O Si O Si O Si O O Si O Si Si O O O O O O O Hf Hf O O O Hf O O O Hf O Hf Hf O O O O Hf O Hf O O Hf O Hf O Hf O O Hf O Hf O O O O O O Hf O O O O Hf Hf Hf O O O O O Hf O Hf O O O Hf Hf Hf O O Hf O Hf O O O O O O O O O O Na O O Na Na Ti Na Ti Na Na", "tags": "010101000100110001111001111100000010100001110011001100111000000011110011212111122111122221111111211112222122122221112211222111121211211221221121111111111111111", "positions_angstrom": [[1.491, 1.993, 9.113], [2.136, 3.907, 10.64], [9.067, 2.102, 5.607], [4.765, 10.32, 13.619], [9.126, 8.83, 7.765], [2.692, 5.329, 12.606], [10.117, 4.784, 8.489], [3.852, 3.66, 6.776], [1.049, 8.034, 7.831], [5.511, 6.404, 12.541], [8.272, 7.332, 5.764], [5.706, 0.946, 8.334], [7.281, 2.162, 10.067], [0.296, 10.137, 9.334], [5.2, 6.271, 7.39], [8.322, 10.027, 5.569], [3.523, 3.583, 8.336], [0.565, 1.045, 10.083], [2.062, 3.871, 12.27], [0.62, 3.681, 12.946], [5.563, 8.988, 13.115], [2.605, 4.09, 5.864], [10.39, 8.672, 8.767], [3.598, 0.006, 12.506], [8.354, 6.622, 11.539], [8.294, 2.001, 11.353], [4.796, 7.784, 12.285], [10.228, 3.724, 14.304], [1.323, 4.971, 6.238], [8.034, 4.657, 5.961], [4.728, 7.453, 6.385], [4.507, 6.543, 8.838], [7.152, 0.854, 9.085], [3.943, 8.838, 6.68], [2.483, 7.167, 10.314], [4.949, 4.838, 6.686], [10.046, 5.072, 10.078], [9.481, 3.463, 7.785], [6.614, 1.457, 5.888], [8.233, 0.871, 7.866], [0.058, 4.29, 5.499], [7.346, 10.025, 9.912], [1.484, 0.794, 11.402], [3.762, 7.814, 9.518], [1.112, 4.947, 7.866], [1.286, 8.006, 6.219], [9.753, 1.811, 10.614], [3.715, 1.84, 10.428], [4.82, 10.1, 6.254], [6.773, 6.34, 7.652], [7.951, 3.282, 12.3], [9.981, 7.757, 9.983], [9.26, 3.594, 6.168], [5.319, 1.043, 6.744], [2.77, 2.862, 9.561], [3.183, 7.764, 12.717], [2.983, 1.279, 11.786], [9.29, 6.03, 7.849], [9.034, 8.709, 6.14], [0.013, 8.662, 5.491], [8.076, 6.075, 6.768], [2.578, 8.879, 5.83], [1.52, 6.485, 5.741], [8.101, 0.973, 6.243], [4.791, 8.292, 10.686], [2.206, 6.751, 11.9], [9.819, 6.469, 10.97], [0.584, 6.675, 12.021], [3.565, 8.89, 8.26], [4.25, 2.17, 6.348], [2.941, 2.594, 12.777], [8.047, 0.84, 12.469], [7.098, 5.615, 22.803], [7.935, 4.317, 19.79], [4.386, 5.852, 22.903], [4.29, 5.333, 19.014], [0.951, 1.735, 17.477], [6.326, 0.715, 19.488], [4.137, 7.48, 18.465], [4.502, 1.949, 22.942], [8.41, 0.5, 22.945], [5.507, 1.243, 13.645], [5.554, 3.683, 19.526], [9.654, 8.999, 19.301], [6.967, 0.867, 15.684], [7.167, 7.542, 22.117], [1.604, 3.808, 21.334], [5.464, 7.565, 23.336], [0.183, 3.732, 22.922], [0.566, 10.463, 19.648], [0.611, 2.126, 20.802], [9.51, 5.799, 16.044], [4.186, 10.218, 15.14], [4.375, 8.928, 16.996], [8.652, 1.488, 20.591], [9.238, 5.029, 14.22], [9.76, 9.323, 22.738], [2.604, 6.135, 19.994], [1.784, 3.536, 17.315], [6.466, 9.055, 17.582], [10.072, 1.757, 18.901], [8.226, 8.3, 23.509], [8.513, 6.425, 20.972], [9.376, 5.352, 22.497], [5.893, 2.199, 21.509], [4.539, 1.672, 19.178], [2.916, 2.359, 21.861], [5.096, 5.639, 21.088], [0.196, 3.867, 18.783], [2.532, 5.265, 22.34], [3.18, 0.241, 23.102], [8.685, 9.256, 21.028], [6.588, 4.121, 21.355], [8.544, 7.419, 18.474], [3.663, 0.251, 20.427], [0.336, 6.313, 17.406], [10.459, 7.012, 22.983], [4.375, 9.179, 22.572], [7.188, 0.569, 17.624], [4.94, 1.888, 15.7], [4.833, 3.9, 23.417], [5.694, 0.26, 23.063], [8.221, 3.539, 22.401], [6.077, 5.597, 17.902], [0.538, 7.528, 19.607], [9.501, 5.682, 19.182], [9.044, 10.406, 18.027], [9.587, 2.044, 22.279], [3.063, 3.295, 19.133], [0.408, 0.594, 22.89], [5.817, 2.452, 17.499], [7.485, 2.107, 14.031], [7.03, 0.359, 21.437], [2.057, 7.109, 18.173], [6.09, 3.362, 14.889], [3.079, 7.592, 22.798], [1.889, 0.463, 21.369], [2.355, 8.684, 16.992], [1.495, 7.07, 21.591], [6.0, 9.013, 21.169], [8.504, 4.891, 17.401], [0.205, 5.324, 20.946], [1.037, 9.039, 21.705], [5.345, 7.434, 15.992], [9.394, 2.396, 14.61], [4.368, 0.471, 17.563], [8.283, 2.344, 17.973], [0.573, 4.187, 15.662], [3.194, 2.729, 16.061], [7.878, 9.258, 11.914], [8.065, 7.138, 15.725], [2.912, 5.361, 17.461], [6.706, 4.848, 11.328], [1.916, 0.303, 16.139], [7.06, 3.813, 18.179], [7.262, 7.909, 9.484], [6.82, 7.272, 17.072], [7.512, 6.386, 13.595], [4.621, 5.352, 14.584]]}, "structure_after_r2SCAN": {"cell_angstrom": [10.5, 10.5, 29.0], "elements": "O O O Si O O Si Si O O O O O O Si O O Si Si O O O Si O O Si Si Si Si O O O Si Si O O O O O O O O O Si O Si O O O O O O Si Si Si O Si O Si O Si O O Si O Si Si O O O O O O O Hf Hf O O O Hf O O O Hf O Hf Hf O O O O Hf O Hf O O Hf O Hf O Hf O O Hf O Hf O O O O O O Hf O O O O Hf Hf Hf O O O O O Hf O Hf O O O Hf Hf Hf O O Hf O Hf O O O O O O O O O O Na O O Na Na Ti Na Ti Na Na", "tags": "010101000100110001111001111100000010100001110011001100111000000011110011212111122111122221111111211112222122122221112211222111121211211221221121111111111111111", "positions_angstrom": [[1.491, 1.993, 9.113], [2.155, 3.987, 10.575], [9.067, 2.102, 5.607], [4.94, 10.648, 13.605], [9.126, 8.83, 7.765], [2.803, 5.489, 12.486], [10.117, 4.784, 8.489], [3.852, 3.66, 6.776], [1.049, 8.034, 7.831], [5.543, 6.654, 12.737], [8.272, 7.332, 5.764], [5.706, 0.946, 8.334], [7.289, 2.172, 10.045], [0.333, 10.115, 9.364], [5.2, 6.271, 7.39], [8.322, 10.027, 5.569], [3.523, 3.583, 8.336], [0.595, 1.039, 10.08], [2.124, 4.048, 12.195], [0.677, 3.962, 12.864], [5.597, 9.252, 13.065], [2.605, 4.09, 5.864], [10.39, 8.672, 8.767], [3.634, 0.242, 12.655], [8.379, 6.644, 11.583], [8.381, 2.108, 11.261], [4.803, 7.986, 12.336], [10.439, 4.086, 14.302], [1.323, 4.971, 6.238], [8.034, 4.657, 5.961], [4.728, 7.453, 6.385], [4.507, 6.543, 8.838], [7.152, 0.854, 9.085], [3.943, 8.838, 6.68], [2.49, 7.284, 10.29], [4.949, 4.838, 6.686], [10.064, 5.1, 10.079], [9.481, 3.463, 7.785], [6.614, 1.457, 5.888], [8.233, 0.871, 7.866], [0.058, 4.29, 5.499], [7.346, 10.03, 9.92], [1.49, 0.842, 11.434], [3.807, 7.846, 9.518], [1.112, 4.947, 7.866], [1.286, 8.006, 6.219], [9.793, 1.867, 10.484], [3.703, 1.89, 10.448], [4.82, 10.1, 6.254], [6.773, 6.34, 7.652], [8.137, 3.45, 12.145], [9.94, 7.75, 9.959], [9.26, 3.594, 6.168], [5.319, 1.043, 6.744], [2.759, 2.882, 9.55], [3.17, 7.959, 12.702], [2.962, 1.407, 11.824], [9.29, 6.03, 7.849], [9.034, 8.709, 6.14], [0.013, 8.662, 5.491], [8.076, 6.075, 6.768], [2.578, 8.879, 5.83], [1.52, 6.485, 5.741], [8.101, 0.973, 6.243], [4.825, 8.331, 10.695], [2.237, 6.904, 11.871], [9.834, 6.488, 10.988], [0.62, 6.787, 12.004], [3.565, 8.89, 8.26], [4.25, 2.17, 6.348], [2.93, 2.753, 12.76], [8.241, 1.007, 12.453], [7.653, 6.211, 22.685], [8.461, 4.918, 19.661], [4.941, 6.448, 22.785], [4.81, 5.871, 18.9], [1.472, 2.302, 17.369], [6.862, 1.298, 19.382], [4.635, 8.001, 18.43], [5.057, 2.545, 22.824], [8.965, 1.096, 22.827], [5.738, 1.539, 13.546], [6.096, 4.244, 19.422], [10.218, 9.59, 19.183], [7.284, 1.249, 15.614], [7.722, 8.138, 21.999], [2.159, 4.404, 21.216], [6.019, 8.161, 23.218], [0.738, 4.328, 22.804], [1.114, 11.058, 19.536], [1.163, 2.721, 20.684], [9.983, 6.352, 15.901], [4.506, 10.634, 15.173], [4.874, 9.477, 17.003], [9.2, 2.088, 20.475], [9.445, 5.382, 14.244], [10.315, 9.918, 22.62], [3.097, 6.597, 19.867], [2.243, 4.116, 17.175], [6.966, 9.606, 17.579], [10.602, 2.344, 18.796], [8.781, 8.896, 23.392], [9.068, 7.021, 20.854], [9.931, 5.948, 22.379], [6.448, 2.795, 21.392], [5.075, 2.273, 19.094], [3.471, 2.954, 21.743], [5.651, 6.235, 20.97], [0.697, 4.426, 18.672], [3.087, 5.86, 22.222], [3.736, 0.837, 22.984], [9.24, 9.852, 20.91], [7.143, 4.716, 21.237], [9.134, 8.004, 18.335], [4.242, 0.807, 20.368], [0.874, 6.769, 17.266], [11.014, 7.608, 22.865], [4.93, 9.775, 22.454], [7.699, 1.127, 17.538], [5.305, 2.301, 15.637], [5.388, 4.495, 23.299], [6.249, 0.856, 22.945], [8.776, 4.135, 22.283], [6.58, 6.147, 17.772], [1.091, 8.104, 19.49], [10.023, 6.251, 19.068], [9.568, 10.987, 17.921], [10.142, 2.64, 22.161], [3.59, 3.855, 18.998], [0.963, 1.19, 22.772], [6.3, 3.01, 17.375], [7.774, 2.396, 13.931], [7.585, 0.955, 21.319], [2.56, 7.604, 18.058], [6.425, 3.716, 14.712], [3.634, 8.188, 22.68], [2.444, 1.058, 21.251], [2.847, 9.21, 16.963], [2.05, 7.666, 21.473], [6.555, 9.609, 21.051], [8.996, 5.469, 17.274], [0.736, 5.901, 20.824], [1.592, 9.634, 21.588], [5.844, 8.03, 15.949], [9.623, 2.76, 14.649], [4.845, 1.04, 17.512], [8.785, 2.914, 17.865], [0.938, 4.626, 15.521], [3.65, 3.322, 15.93], [7.778, 9.431, 11.982], [8.551, 7.707, 15.612], [3.475, 5.896, 17.284], [6.676, 5.034, 11.553], [2.291, 0.738, 16.078], [7.574, 4.373, 18.055], [7.448, 7.895, 9.519], [7.336, 7.85, 16.985], [7.603, 6.631, 13.712], [4.807, 5.637, 14.854]]}, "run_times": ["melt and quench of 2 cells with the learned potential PET-MAD, 64 runs (159 atoms): 2,550 to 6,234 s each on 4 vCPUs (AMD EPYC, Intel Xeon).", "r²SCAN relaxation, 128 runs (159 atoms): 99 to 938 s each on 16 vCPUs (AMD EPYC, Intel Xeon).", "HSE06 single point, 4 runs (159 atoms): 542 to 815 s each on 16 vCPUs (AMD EPYC, Intel Xeon)."]}